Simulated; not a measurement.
{"material": "amorphous SiO₂/largely crystalline HfO₂ with an oxide layer of 50% Ra and 50% Zr", "family": "dipole layers between amorphous silica and largely crystalline hafnia", "design": {"dopant": "Zr", "codopant": "Ra", "share": 50}, "added_cations_1e14_per_cm2": {"Ra": 3.63, "Zr": 3.63}, "method": "Learned potentials made this structure. NEP89 quenched the two films, and PET-MAD relaxed them, and then, with every mass set to 25 u, melted the middle of the stack at 5000 K, held it at 3200 K for 4.5 ps, cooled it to 1400 K in 9 ps and then to 100 K, and relaxed it. r²SCAN at 500 eV (PAW, Γ point, dipole correction) then relaxed it for up to 12 steps, towards 0.12 eV/Å. Atoms tagged 0 stayed where the potentials put them, and those tagged 2 moved as one body. The undoped stacks' and crystalline oxides' values were calculated beforehand in the DFT code, with the same PAW files. A threshold shift is the vacuum step of a blank, which is the same stack with a layer of HfO₂, less this stack's.", "check_against_measurements": "This method missed its check: for six elements, differences between mean shifts were 0.32 V off, where 0.25 was allowed and predicting no change gives 0.44. That supports a large change's direction, and not its size. The other quantities are unchecked. No measured shift was compared for Ra. No measured shift was compared for Zr.", "limits": "There is no silicon channel, gate metal or fixed charge, and the layer was put at the interface by hand. The potentials have no explicit long-range electrostatics. PET-MAD's energies favour large dipoles more than r²SCAN's do, so it probably exaggerates differences between layers. The slab's free faces can set its gap. The melt's height is fixed by an assumed volume for each oxide, which the added thickness mostly repeats.", "note": "This is one small glass. Its step scatters from glass to glass by 0.6 to 1.2 V, depending on the layer, so only the mean of many is a prediction. A state's shares are as the DFT code divides it among the atoms, and another division would give other shares.", "zero_of_the_shifts": "The blank only adds HfO₂ to HfO₂, which should shift nothing, yet its vacuum step lies 0.26 ± 0.05 V from that of the stack with no layer, for an unknown cause. So the zero of these shifts is unsure by about that much, and those from the blank were mostly more negative than the measured ones.", "threshold_shift_of_all_cells_V": {"mean": -0.737, "standard_error": 0.071, "cells": 128, "mean_from_the_stack_with_no_layer": -0.472}, "r2SCAN": {"vacuum_step_hafnia_less_silica_eV": -2.199, "slab_gap_eV": 3.221, "highest_filled_state_shares": {"O": 0.93, "Si": 0.01, "Hf": 0.0, "Zr": 0.03, "Ra": 0.03}, "lowest_empty_state_shares": {"O": 0.39, "Si": 0.0, "Hf": 0.61, "Zr": 0.0, "Ra": 0.0}, "threshold_shift_V": 0.834, "largest_force_left_eV_per_angstrom": 0.065, "dopants": {"Ra": {"effective_coordination_number": 5.98, "oxygen_bond_angstrom": 2.814, "share_of_its_oxygens_on_Si": 0.39, "share_of_its_oxygens_on_Hf": 0.57}, "Zr": {"effective_coordination_number": 4.95, "oxygen_bond_angstrom": 2.068, "share_of_its_oxygens_on_Si": 0.38, "share_of_its_oxygens_on_Hf": 0.44}}, "Si_O_Si_bridges": 43, "oxygens_on_one_Si": 10, "O_O_bonds": 0}, "structure_from_the_learned_potentials": {"cell_angstrom": [10.5, 10.5, 30.0], "elements": "O O O O O Si Si O Si Si Si Si O O O O O O Si O O O Si O Si Si O Si Si O O O O O O Si O O O O Si O O O O Si Si Si O O O Si Si Si O O O O O O O Si O O O Si O O Si Si O O Hf O O O Hf Hf O O O O Hf O O Hf O O Hf O Hf O O O Hf O O O O O Hf Hf O O O O O O O Hf O O O O O O O Hf Hf Hf Hf O O O O O Hf O O Hf Hf O O Hf Hf O O Hf Hf O Hf Hf O O O Zr O Ra O O Ra Zr O O Ra O O Zr O O O Ra Zr O", "tags": "00011101110100101100001110110011101000110001010010101100001001111000111112211211212111211122221112222112222221121112112221112222221211211211122111111111111111111111", "positions_angstrom": [[0.65, 7.372, 8.788], [7.923, 1.244, 9.017], [8.606, 9.774, 6.004], [0.569, 0.602, 13.764], [3.516, 8.11, 11.162], [7.478, 7.128, 10.171], [7.054, 9.508, 6.446], [6.046, 7.853, 10.415], [7.99, 2.864, 9.395], [8.226, 6.026, 13.043], [3.577, 5.791, 7.379], [1.7, 1.622, 14.425], [9.646, 9.429, 8.311], [1.666, 3.479, 5.452], [8.849, 7.963, 10.237], [0.365, 2.667, 7.55], [0.166, 3.83, 12.618], [2.218, 4.48, 11.261], [6.63, 6.561, 7.182], [2.725, 1.775, 7.073], [2.504, 6.864, 6.78], [7.392, 6.573, 8.626], [9.958, 0.637, 12.551], [0.183, 1.129, 11.185], [5.286, 2.361, 10.614], [6.426, 0.661, 8.754], [5.482, 0.808, 10.063], [9.197, 3.368, 12.187], [10.016, 9.482, 6.743], [9.395, 3.806, 5.679], [9.036, 3.31, 10.566], [7.651, 6.174, 11.493], [4.037, 9.657, 13.291], [0.58, 0.2, 6.56], [2.598, 0.048, 11.352], [1.262, 1.297, 7.563], [8.175, 3.65, 7.992], [7.003, 2.709, 5.753], [6.565, 3.22, 10.087], [4.529, 5.695, 10.935], [0.353, 3.848, 6.403], [1.536, 0.612, 8.992], [5.041, 6.431, 7.47], [4.045, 3.238, 10.019], [3.737, 4.37, 6.633], [4.882, 7.259, 11.398], [5.783, 1.675, 6.062], [3.136, 2.977, 6.068], [8.218, 4.351, 13.053], [4.432, 2.27, 5.335], [9.386, 9.676, 12.612], [7.929, 3.869, 6.406], [3.409, 4.737, 10.204], [1.257, 0.156, 10.478], [6.676, 9.743, 8.019], [6.801, 7.912, 6.277], [5.627, 1.62, 7.696], [6.175, 0.134, 5.62], [6.807, 9.815, 13.802], [0.434, 5.36, 7.02], [0.163, 8.031, 6.327], [10.165, 8.444, 9.475], [0.636, 9.171, 10.521], [5.3, 2.169, 12.209], [1.813, 8.69, 13.235], [0.928, 6.899, 7.233], [2.892, 5.455, 8.81], [7.207, 5.324, 6.295], [2.933, 9.201, 12.198], [1.775, 3.972, 12.747], [1.231, 7.897, 15.574], [9.658, 6.704, 13.327], [9.979, 2.687, 19.17], [1.472, 0.171, 22.652], [10.217, 8.276, 24.662], [6.684, 6.277, 20.867], [6.688, 7.538, 18.649], [3.22, 1.588, 23.136], [7.281, 6.493, 14.281], [10.168, 1.42, 21.061], [6.721, 0.218, 24.607], [1.437, 1.797, 19.141], [10.218, 6.836, 23.139], [3.457, 2.868, 17.286], [6.497, 2.074, 17.236], [8.621, 5.451, 20.432], [4.968, 7.951, 22.849], [5.249, 8.816, 19.525], [1.405, 0.309, 20.557], [1.725, 6.786, 18.808], [4.969, 9.424, 24.237], [8.48, 5.422, 22.653], [3.219, 0.218, 24.608], [8.466, 7.948, 22.851], [3.345, 2.652, 19.233], [3.284, 1.407, 21.012], [8.104, 3.547, 19.892], [6.715, 8.277, 24.665], [4.969, 2.702, 22.845], [6.72, 5.467, 24.608], [4.969, 4.174, 24.236], [1.434, 5.786, 20.501], [10.169, 6.712, 21.042], [10.222, 5.467, 24.612], [3.219, 5.469, 24.61], [3.22, 8.278, 24.663], [8.48, 0.171, 22.653], [1.471, 5.421, 22.653], [10.221, 0.216, 24.61], [6.136, 8.153, 14.831], [2.981, 9.069, 17.398], [8.469, 2.699, 22.85], [3.295, 6.737, 21.007], [10.484, 9.59, 19.979], [8.298, 6.293, 18.699], [1.468, 7.949, 22.852], [5.283, 3.543, 19.786], [3.374, 7.979, 18.938], [3.218, 6.838, 23.138], [6.717, 6.838, 23.139], [1.469, 9.424, 24.238], [6.813, 8.007, 16.776], [6.672, 0.937, 20.845], [4.842, 6.427, 18.759], [4.974, 0.175, 22.652], [10.221, 3.027, 24.66], [8.47, 9.422, 24.238], [6.717, 3.028, 24.661], [1.472, 2.699, 22.848], [1.472, 4.173, 24.237], [8.672, 10.362, 20.511], [3.221, 3.027, 24.662], [2.363, 2.464, 13.156], [4.826, 5.381, 20.49], [6.718, 1.589, 23.137], [0.023, 4.442, 19.991], [8.559, 1.116, 18.924], [8.472, 4.173, 24.237], [4.78, 10.424, 20.551], [4.774, 1.082, 18.882], [6.731, 2.226, 19.163], [10.22, 1.586, 23.136], [4.97, 5.424, 22.651], [2.898, 4.377, 20.106], [8.887, 1.868, 12.825], [10.353, 8.476, 14.008], [5.059, 10.058, 15.658], [8.792, 1.459, 15.735], [4.308, 7.446, 15.326], [5.364, 2.142, 14.888], [5.015, 4.691, 13.824], [5.385, 0.591, 13.602], [9.808, 3.275, 17.403], [2.333, 4.941, 13.888], [1.407, 4.809, 16.327], [2.783, 0.693, 15.216], [9.404, 9.328, 15.476], [4.679, 1.326, 16.557], [0.842, 2.57, 15.356], [2.91, 9.451, 20.296], [7.867, 8.867, 19.598], [10.036, 8.237, 17.665], [2.977, 8.904, 15.333], [5.309, 7.256, 12.923]]}, "structure_after_r2SCAN": {"cell_angstrom": [10.5, 10.5, 30.0], "elements": "O O O O O Si Si O Si Si Si Si O O O O O O Si O O O Si O Si Si O Si Si O O O O O O Si O O O O Si O O O O Si Si Si O O O Si Si Si O O O O O O O Si O O O Si O O Si Si O O Hf O O O Hf Hf O O O O Hf O O Hf O O Hf O Hf O O O Hf O O O O O Hf Hf O O O O O O O Hf O O O O O O O Hf Hf Hf Hf O O O O O Hf O O Hf Hf O O Hf Hf O O Hf Hf O Hf Hf O O O Zr O Ra O O Ra Zr O O Ra O O Zr O O O Ra Zr O", "tags": "00011101110100101100001110110011101000110001010010101100001001111000111112211211212111211122221112222112222221121112112221112222221211211211122111111111111111111111", "positions_angstrom": [[0.65, 7.372, 8.788], [7.923, 1.244, 9.017], [8.606, 9.774, 6.004], [0.299, 0.522, 13.669], [3.41, 8.138, 11.088], [7.412, 7.159, 10.153], [7.054, 9.508, 6.446], [5.958, 7.877, 10.322], [7.962, 2.875, 9.386], [8.043, 6.106, 13.046], [3.577, 5.791, 7.379], [1.344, 1.624, 14.355], [9.646, 9.429, 8.311], [1.666, 3.479, 5.452], [8.816, 7.942, 10.217], [0.365, 2.667, 7.55], [0.031, 3.972, 12.556], [2.157, 4.422, 11.206], [6.63, 6.561, 7.182], [2.725, 1.775, 7.073], [2.504, 6.864, 6.78], [7.392, 6.573, 8.626], [9.72, 0.672, 12.422], [0.051, 1.148, 11.106], [5.235, 2.387, 10.56], [6.426, 0.661, 8.754], [5.467, 0.822, 10.057], [9.069, 3.478, 12.165], [10.016, 9.482, 6.743], [9.395, 3.806, 5.679], [8.97, 3.412, 10.54], [7.511, 6.229, 11.486], [3.86, 9.619, 13.298], [0.58, 0.2, 6.56], [2.497, 0.082, 11.381], [1.262, 1.297, 7.563], [8.175, 3.65, 7.992], [7.003, 2.709, 5.753], [6.525, 3.224, 10.045], [4.451, 5.711, 10.952], [0.353, 3.848, 6.403], [1.536, 0.612, 8.992], [5.041, 6.431, 7.47], [4.013, 3.252, 9.926], [3.737, 4.37, 6.633], [4.79, 7.302, 11.318], [5.783, 1.675, 6.062], [3.136, 2.977, 6.068], [8.078, 4.428, 13.063], [4.432, 2.27, 5.335], [9.087, 9.735, 12.423], [7.929, 3.869, 6.406], [3.368, 4.728, 10.196], [1.175, 0.184, 10.472], [6.676, 9.743, 8.019], [6.801, 7.912, 6.277], [5.627, 1.62, 7.696], [6.175, 0.134, 5.62], [6.528, 10.091, 13.824], [0.434, 5.36, 7.02], [0.163, 8.031, 6.327], [10.14, 8.429, 9.473], [0.59, 9.182, 10.523], [5.16, 2.282, 12.158], [1.636, 8.654, 13.151], [0.928, 6.899, 7.233], [2.892, 5.455, 8.81], [7.207, 5.324, 6.295], [2.784, 9.175, 12.16], [1.642, 3.97, 12.685], [0.894, 8.003, 15.491], [9.473, 6.788, 13.307], [9.457, 2.8, 19.05], [0.91, 0.228, 22.577], [9.654, 8.333, 24.587], [6.132, 6.356, 20.843], [6.17, 7.657, 18.541], [2.657, 1.645, 23.06], [7.083, 6.605, 14.259], [9.629, 1.505, 21.004], [6.159, 0.275, 24.531], [0.9, 1.881, 19.063], [9.655, 6.893, 23.063], [2.954, 2.945, 17.22], [6.021, 2.166, 17.189], [8.071, 5.536, 20.36], [4.406, 8.008, 22.773], [4.724, 8.903, 19.491], [0.856, 0.408, 20.47], [1.186, 6.878, 18.729], [4.407, 9.481, 24.162], [7.918, 5.479, 22.577], [2.656, 0.276, 24.533], [7.903, 8.005, 22.775], [2.811, 2.745, 19.134], [2.734, 1.499, 20.947], [7.568, 3.659, 19.775], [6.153, 8.334, 24.59], [4.406, 2.759, 22.77], [6.158, 5.524, 24.532], [4.407, 4.231, 24.16], [0.881, 5.869, 20.402], [9.619, 6.799, 20.978], [9.659, 5.524, 24.537], [2.657, 5.526, 24.535], [2.657, 8.335, 24.587], [7.918, 0.228, 22.577], [0.909, 5.478, 22.578], [9.659, 0.273, 24.535], [5.868, 8.308, 14.702], [2.628, 9.107, 17.319], [7.907, 2.756, 22.775], [2.742, 6.817, 20.947], [9.947, 9.7, 19.866], [7.726, 6.374, 18.648], [0.906, 8.006, 22.776], [4.742, 3.642, 19.707], [2.857, 8.055, 18.883], [2.655, 6.896, 23.062], [6.154, 6.895, 23.063], [0.907, 9.481, 24.162], [6.435, 8.1, 16.695], [6.128, 1.035, 20.789], [4.331, 6.52, 18.685], [4.411, 0.232, 22.576], [9.659, 3.084, 24.584], [7.907, 9.48, 24.162], [6.155, 3.085, 24.586], [0.91, 2.756, 22.773], [0.909, 4.23, 24.162], [8.142, 10.466, 20.4], [2.659, 3.084, 24.586], [2.081, 2.424, 13.105], [4.282, 5.472, 20.4], [6.156, 1.646, 23.061], [-0.531, 4.521, 19.964], [8.046, 1.229, 18.844], [7.91, 4.23, 24.161], [4.238, 10.523, 20.461], [4.248, 1.172, 18.807], [6.206, 2.327, 19.094], [9.658, 1.643, 23.06], [4.408, 5.481, 22.576], [2.355, 4.473, 20.014], [8.745, 1.961, 12.737], [10.096, 8.616, 13.91], [4.712, 10.146, 15.65], [8.344, 1.511, 15.595], [4.064, 7.523, 15.213], [4.913, 2.256, 14.847], [4.862, 4.816, 13.845], [5.024, 0.746, 13.547], [9.359, 3.413, 17.311], [2.217, 4.924, 13.82], [0.879, 4.936, 16.064], [2.434, 0.72, 15.165], [9.003, 9.366, 15.311], [4.218, 1.397, 16.492], [0.425, 2.569, 15.217], [2.367, 9.56, 20.195], [7.329, 8.992, 19.484], [9.54, 8.265, 17.554], [2.689, 8.929, 15.246], [5.224, 7.398, 12.834]]}, "run_times": ["melt and quench of 2 cells with the learned potential PET-MAD, 64 runs (164 atoms): 1,951 to 5,797 s each on 4 vCPUs (AMD EPYC, Intel Xeon).", "r²SCAN relaxation, 128 runs (164 atoms): 260 to 1,866 s each on 16 vCPUs (AMD EPYC, Intel Xeon).", "HSE06 single point, 4 runs (164 atoms): 632 to 1,075 s each on 16 vCPUs (AMD EPYC, Intel Xeon)."]}